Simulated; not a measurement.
{"formula": "BaC2", "space_group": "C2/c", "property": "Bader charges", "method": {"name": "r²SCAN, with Bader's analysis of the density", "program": "our DFT code", "known_error": "In our tests on over 100 crystals, our DFT code's and VASP's mean charges of an element differed by 0.01 e in the median, and by about 0.3 e at most, in perchlorates, where our DFT code's match a calculation with all the electrons."}, "notes": ["A Bader charge is not an oxidation state: in a salt it's usually smaller, and in an alloy it also counts how the atoms share the space.", "Our own script averages the atoms' charges, and gives any maximum of the density on a bond between two like atoms of a non-metal or metalloid to those atoms.", "The remaining notes are on the crystal's structure and ground state.", "The gap in r²SCAN is typically 20 to 30% too narrow, by our tests."], "structure": {"cell": {"a": 7.572, "b": 4.78, "c": 8.185, "beta": 108.81}, "sites": [["Ba", "4e", 0, 0.1864, 0.25], ["C", "8f", 0.2323, 0.3495, 0.9472]], "relaxed_in": "r²SCAN", "starting_structure": "a calculated one from the Materials Project"}, "values": {"mean_charges_e": {"Ba": 1.56, "C": -0.78}, "mean_basin_volumes_Å3": {"Ba": 27.6, "C": 21.2}}, "ground_state": {"method": "r²SCAN", "program": "our DFT code", "energy_above_hull_meV_per_atom": 44, "magnetic_order": "none"}, "run_times": {"this_property": ["Our DFT code, r²SCAN single point with Bader charges (6 atoms, 288 k-points): 10 s on 4 vCPUs (AMD EPYC)."]}}